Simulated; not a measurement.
{"formula": "Sc4CO3", "space_group": "Pm-3m", "property": "electric field gradients and quadrupole couplings", "method": {"name": "r²SCAN", "program": "dft", "known_error": "In our tests on 74 crystals, 83 quadrupole couplings of various elements lay typically 10% from the measured ones, and within 25% four times in five, though small ones can be far off."}, "notes": ["The gradients are for atoms at rest. Vzz is the tensor's principal value of largest size. A coupling is the size of eQVzz/h, for the isotope's tabulated quadrupole moment Q (Stone, IAEA, INDC(NDS)-0833, 2021). A site's number counts its element's sites in the structure's order."], "caution": "Some of these results are doubtful; see the notes after them.", "values": {"sites": {"Sc1": {"Vzz_1e21_V_per_m2": 0.0}, "Sc2": {"Vzz_1e21_V_per_m2": -8.46, "asymmetry": 0.0, "Vzz_axis": "along ⟨100⟩ (towards a neighbouring C)", "isotope": "45Sc", "quadrupole_coupling_size_MHz": 45.0, "highest_NQR_line_MHz": 9.65}, "C": {"Vzz_1e21_V_per_m2": 0.0}, "O": {"Vzz_1e21_V_per_m2": 1.32, "asymmetry": 0.0, "isotope": "17O", "quadrupole_coupling_size_MHz": 0.82, "highest_NQR_line_MHz": 0.246}}}, "structure": {"cell": {"a": 4.499}, "sites": [["Sc", "1a", 0, 0, 0], ["Sc", "3c", 0, 0.5, 0.5], ["C", "1b", 0.5, 0.5, 0.5], ["O", "3d", 0.5, 0, 0]], "relaxed_in": "r²SCAN", "starting_structure": "a calculated one from the Alexandria database"}, "ground_state": {"method": "r²SCAN", "program": "dft", "energy_above_hull_meV_per_atom": 28, "magnetic_order": "none"}, "notes_on_the_results": {"notes": ["At O, a coarser mesh of k-points may change the gradient by up to a quarter, or by 0.04 × 10²¹ V/m² where it is small."]}, "run_times": {"this_property": ["r²SCAN single point with electric field gradients, 2 runs (8 atoms): 8 s (2,048 k-points) and 21 s (4,394 k-points) on 4 vCPUs (AMD EPYC)."]}}